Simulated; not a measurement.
{"step": "NiCl2* → NiCl* + Cl*", "covered_by": "Cl*, 8 in the cell, or 6.9 a nm²", "face": "NiSi(111)", "about": "Part of a network of reactions for the thermal atomic layer deposition of NiSi on itself. The slab was cut from the crystal at rev-vdW-DF2's lattice (a = 5.156, b = 3.364, c = 5.600 Å), and is 8.2 Å thick, with its lowest 57% of atoms held and Ni and Si outermost. In rev-vdW-DF2 it had the lowest surface energy, by only 1 to 3%, of 39 endings of 9 low-index faces that aren't polar, each in its smallest cell, at chemical potentials midway between those of the film's equilibria with its two neighbouring solids. In rev-vdW-DF2's tests of this slab with Cl, CO and an adatom, a finer k-mesh than the energies' moved an energy of adsorption by up to 0.01 eV (0.8%), a wider cell (where the site was the same) by 0.009 eV (0.7%), and more held layers by 0.03 eV (2.3%), where the percentages are of those energies' mean size.", "method": "Plane-wave PAW DFT in our DFT code. rev-vdW-DF2 made the structures and vibrations, from starts that learned potentials proposed, and r²SCAN+rVV10, optB88-vdW and RPBE are single points on those structures. optB88-vdW is close kin to rev-vdW-DF2, so their agreement shows little. RPBE has no dispersion, so it binds large fragments too weakly, to the slab and to each other. A star marks what is adsorbed. Energies are electronic, with no zero-point energy unless they say so. PET-MAD ran with D3 dispersion. The slab is Ni42Si48, with its lowest 51 atoms held, in a cell of 1.16 nm² by 25 Å, with a dipole correction. Its k-mesh is 2×2 shifted for structures and 3×3 shifted for energies, which are extrapolated from a Gaussian smearing of 0.2 eV. Each energy had a search for lower electronic states. rev-vdW-DF2's also tested for a magnet, and the other methods have spin only where it found one. In a bond or a structure the slab's atoms are marked (s) and the layer's (l), and z is from the slab's highest atom under the layer alone. Atoms count as bonded within 1.22 times the sum of their covalent radii plus 0.1 Å, and hollows of different stacking aren't told apart. Wavenumbers are with the slab held still, so by the reduced mass the stretch of a bond to one of its atoms is too low, by up to about half where that atom is much the lighter. The layer is held still too, so the stretch of a heavy atom's bond to one of its light atoms can be several times too low. The layer's copies are spectators, and whatever the equation names is added to them. Every structure has that same count, which stay whole on the slab but are arranged anew, and its energy is taken against the layer alone, as its own search arranged it, which needn't be the lowest way. What is added can squeeze the spectators into the rest of a small cell, which can cost more than on a wide face at this coverage. Only a metal atom that is added, bare or in a complex, may bond to spectators, and not if one of its ligands is their like. Any other bond to one counts as another species, and so as another step. Whether such a layer would form, or last at a process's temperature, isn't tested here. Each reactant and product is at its lowest found, in a cell of its own with the whole layer. But NiCl2* was sought by landing the free molecule, so a lower form may lie behind a barrier. A path may pass through such a form, and the values still count from the given one.", "the_layer_alone_in_rev-vdW-DF2": {"copies_by_their_bonds": {"Cl to 1 Si": 6, "Cl to 1 Ni and 1 Si": 2}}, "search": "The learned potential PET-MAD began 18 scans and 40 guesses with the bonds half made, tried tops in 64 further arrangements of the spectators, and refined the lowest. DFT tried 3 of its lowest paths, and a lower one may exist. Moves between sites, of the spectators too, are taken to be faster than the step.", "known_errors": ["Against 15 barriers of small molecules on Ru, Rh, Ir and NiAl, derived from measurements (three are those of functionals that match molecular beams, one of them RPBE), the mean absolute error was 0.41 eV (46% of the mean size) in rev-vdW-DF2, 0.50 (55%) in r²SCAN+rVV10, 0.35 (39%) in optB88-vdW and 0.16 (18%) in RPBE. On average rev-vdW-DF2 put the 7 from the gas 0.56 eV (77%) too low, the 5 splittings on the surface 0.29 eV (31%) too low and the 3 recombinations 0.28 eV (22%) too high. In rev-vdW-DF2, 29 differences between them of over 0.2 eV (0.87 on average) were 58% off, and 86% had the right sign. So rev-vdW-DF2 missed our pass mark (0.2 eV and 25%, with differences under 50% off and 85% right in sign). RPBE met it. Trends between faces are barely tested. No measured case had a halogen, a precursor or a large ligand, or was on Mo or a silicide.", "In all 26 whole reactions that were checked against tabulated enthalpies (of metal halides, carbonyls and RuO₄), all four methods put the way from the gaseous precursor to the film too far uphill, by a mean 1.6 to 1.9 eV a molecule (47% to 57% of the mean size). Their spread doesn't show this error, and how it's shared among the steps is unknown.", "That check is of clean faces. Among spectators only two values were checked, water's binding among O on Ru and CO's barrier to burning among O on Rh (with 0.44 of a layer, against the measured 0.5), and the mean absolute error was 0.18 eV (20% of the mean size) in rev-vdW-DF2, 0.33 (37%) in r²SCAN+rVV10, 0.18 (21%) in optB88-vdW and 0.27 (30%) in RPBE. These are too few for a pass.", "A lower arrangement may exist. A fragment that is no step's reactant has seldom had such a start.", "Of 161 random states and tops on covered faces, a search twice as long from another seed found one lower by over 0.1 eV for 29 (18%), by 1.12 eV at most, and only a higher one for 25. It found one for 1 of the 2 that had none.", "In 14 random cases with no spin in the narrower cells, VASP's r²SCAN+rVV10 gave the saddles' heights over their two ends within 0.008 eV of this program's on average (1.0% of their mean size), and 0.04 eV at worst."], "outcome": "The top is a saddle that was converged on DFT's forces, with a negative curvature along its mode. DFT relaxations from its two sides gave the structures before and after it. Those could stop at 0.05 eV/Å, so either may be a shelf and no true minimum.", "top_above_the_reactants_eV": {"covered": {"rev-vdW-DF2": 0.54, "r²SCAN+rVV10": 0.59, "optB88-vdW": 0.52, "RPBE": 0.57, "range": "0.07 eV, 13% of their mean size (0.07 eV without RPBE)"}, "clean": {"rev-vdW-DF2": 0.2, "r²SCAN+rVV10": 0.25, "optB88-vdW": 0.21, "RPBE": 0.18}}, "top_above_the_free_molecule_eV": {"covered": {"rev-vdW-DF2": -1.94, "r²SCAN+rVV10": -1.73, "optB88-vdW": -1.86, "RPBE": -0.22, "range": "1.72 eV, 120% of their mean size (0.21 eV without RPBE)", "signs": "agree"}, "clean": {"rev-vdW-DF2": -3.94, "r²SCAN+rVV10": -3.8, "optB88-vdW": -3.82, "RPBE": -2.77}}, "top_above_the_products_eV": {"covered": {"rev-vdW-DF2": 1.0, "r²SCAN+rVV10": 1.03, "optB88-vdW": 1.03, "RPBE": 1.3, "range": "0.30 eV, 28% of their mean size (0.03 eV without RPBE)"}, "clean": {"rev-vdW-DF2": 0.95, "r²SCAN+rVV10": 1.03, "optB88-vdW": 0.97, "RPBE": 1.05}}, "reaction_energy_eV": {"covered": {"rev-vdW-DF2": -0.46, "r²SCAN+rVV10": -0.44, "optB88-vdW": -0.51, "RPBE": -0.73, "range": "0.29 eV, 54% of their mean size (0.07 eV without RPBE)", "signs": "agree"}, "clean": {"rev-vdW-DF2": -0.75, "r²SCAN+rVV10": -0.78, "optB88-vdW": -0.76, "RPBE": -0.87}}, "rise_of_the_top_from_the_clean_face_eV": {"rev-vdW-DF2": 2.0, "r²SCAN+rVV10": 2.07, "optB88-vdW": 1.96, "RPBE": 2.55, "range": "0.59 eV, 28% of their mean size (0.11 eV without RPBE)", "signs": "agree"}, "entrance": "PET-MAD pressed the molecule through the layer onto the slab and lifted it off in several ways, and DFT relaxed only the highest point of the lowest one or two, with the height of its centre held and springs that keep its bonds from stretching far, which can raise it. A point whose layer then moved by over 0.8 Å is passed over, so the easiest way in may be lower. It lay 2.8 Å from the slab, and at 0.00 eV against the free molecule in rev-vdW-DF2. So no clear barrier over the gas was seen, but the potential may hide one further in. The layer moved by up to 0.3 Å in that relaxation, so a point further in may lie higher.", "rates": {"about": "By transition-state theory, at kT/h over the highest in free energy of the top and the two sides, with no tunnelling, diffusion or count of equivalent paths. Where two fragments meet, a constant is per site, and is to be multiplied by both coverages. The adsorbate's atoms vibrate harmonically on a rigid slab, with imaginary modes and those under 50 cm⁻¹ raised to that, which understates the entropy of what is loosely bound. They leave out the layer's own vibrations and the entropy of its arrangements.", "°C": [200, 300, 400], "forward": {"rev-vdW-DF2_zero_point_change_to_the_top_eV": -0.01, "rev-vdW-DF2_prefactor_over_the_top_at_300_°C_per_s": "2.6e+12", "log10_rate_constant_per_s": {"rev-vdW-DF2": [6.7, 7.7, 8.4], "r²SCAN+rVV10": [6.2, 7.3, 8.1], "optB88-vdW": [6.9, 7.9, 8.6], "RPBE": [6.5, 7.5, 8.2], "range": [0.7, 0.6, 0.5], "range_without_RPBE": [0.7, 0.6, 0.5]}}, "backward": {"rev-vdW-DF2_zero_point_change_to_the_top_eV": 0.0, "rev-vdW-DF2_prefactor_over_the_top_at_300_°C_per_s": "5.0e+11", "log10_rate_constant_per_s": {"rev-vdW-DF2": [1.0, 2.9, 4.2], "r²SCAN+rVV10": [0.8, 2.7, 4.0], "optB88-vdW": [0.7, 2.6, 4.0], "RPBE": [-2.1, 0.3, 2.0], "range": [3.1, 2.6, 2.2], "range_without_RPBE": [0.3, 0.3, 0.2]}}, "from_the_gas": {"about": "Of an ideal gas that is trapped at every collision, and then either leaves or takes this step, on 15 sites a nm². It assumes a free way to where the path begins, which may be a ready hole in the layer, so the real chance may be orders of magnitude lower.", "collisions_per_site_and_s_at_10_Pa": [7100.0, 6400.0, 5900.0], "log10_chance_per_collision_if_the_way_in_is_free": {"rev-vdW-DF2": [0.0, 0.0, 0.0], "r²SCAN+rVV10": [0.0, 0.0, 0.0], "optB88-vdW": [0.0, 0.0, 0.0], "RPBE": [-3.8, -4.1, -4.2], "range": [3.8, 4.1, 4.2], "range_without_RPBE": [0.0, 0.0, 0.0]}}}, "in_rev-vdW-DF2": {"apart": {"NiCl2*": "Ni to 2 Ni and 3 Si; Cl to 1 Ni; Cl to 1 Si", "NiCl*": "Ni to 1 Ni and 3 Si", "Cl*": "Cl to 1 Si"}, "along_the_path": {"before": {"eV_against_the_top_on_the_structures_mesh": -0.53, "parting_Ni1–Cl2_Å": 2.16, "bonded": "Ni to 2 Ni and 3 Si; Cl to 1 Ni; Cl to 1 Si"}, "top": {"eV_against_the_top_on_the_structures_mesh": 0.0, "parting_Ni1–Cl2_Å": 3.33, "bonded": "Ni to 2 Ni and 3 Si; Cl to 1 Si (×2)"}, "after": {"eV_against_the_top_on_the_structures_mesh": -0.05, "parting_Ni1–Cl2_Å": 3.53, "bonded": "Ni to 2 Ni and 3 Si; Cl to 1 Ni and 1 Si; Cl to 1 Si"}}, "at_the_top": {"bonds_to_the_slab_Å": {"Ni1–Si(s)": [2.2, 2.2, 2.42], "Ni1–Ni(s)": [2.5, 2.67], "Cl2–Si(s)": [2.17], "Cl3–Si(s)": [2.19]}, "own_bonds_Å": {"Ni1–Cl3": 2.27}, "bader_charge_e": -1.39, "bader_charges_e": {"Ni1": -0.15, "Cl2": -0.62, "Cl3": -0.62}, "work_function_eV": {"the_layer_alone": 5.57, "with_it": 5.56}, "wavenumbers_cm-1": "29 131 150 151 166 205 220 272 311", "to_the_nearest_spectators_Å": ["Cl2–Cl(l) 3.06", "Cl2–Cl(l) 3.17", "Cl3–Cl(l) 3.24"], "structure_Å": "Ni1 0.00 0.00 0.45; Cl2 -1.94 -2.34 1.80; Cl3 1.49 -0.73 2.00; Ni(s) 1.27 0.84 -1.53; Si(s) -0.76 1.76 -0.63; Si(s) -1.20 -1.75 -0.15; Ni(s) -2.55 0.14 -0.35; Si(s) 2.20 -0.88 -0.07; Cl(l) 0.69 -3.90 1.87; Cl(l) -4.47 -0.43 1.88; Cl(l) 2.06 2.46 2.04"}}, "doubts": ["Some of these results are doubtful; see the notes after them."], "notes_on_the_results": {"doubts": ["On PET-MAD 30 of 112 starts of NiCl2* on the clean face broke up, so it may split as it lands. Its state is only the lowest that stayed whole.", "On a rigid slab the saddle has no imaginary mode, so its lowest one is left out of the rates."]}, "run_times": ["a search for a fragment's layers with the learned potential PET-MAD (106 atoms): 2,197 s on 16 vCPUs (AMD EPYC).", "anneals by molecular dynamics, and relaxations with a learned potential, and not DFT (98 atoms): 112 s on one shared H100.", "relaxations with a learned potential, and not DFT (98 atoms): 1 s on one shared H100.", "rev-vdW-DF2 relaxation of a slab in our DFT code, 5 runs (98 atoms): 70 to 146 s each on 16 vCPUs (AMD EPYC, Intel Xeon).", "rev-vdW-DF2 single point on a slab in our DFT code, with a search for lower electronic states, 3 runs (98 to 101 atoms): 60 to 374 s each on 16 vCPUs (AMD EPYC, Intel Xeon).", "a search for a fragment's poses with the learned potential PET-MAD (93 atoms): 832 s on 16 vCPUs (AMD EPYC).", "a search for a step's saddles with the learned potential PET-MAD, 2 runs (93 to 101 atoms): 1,436 to 1,666 s each on 16 vCPUs (AMD EPYC, Intel Xeon).", "a search for a fragment's poses among spectators with the learned potential PET-MAD (101 atoms): 540 s on 16 vCPUs (AMD EPYC).", "rev-vdW-DF2 search for a saddle and its ends in our DFT code, with the learned potential PET-MAD choosing the steps (101 atoms): 900 s on 16 vCPUs (AMD EPYC).", "r²SCAN+rVV10 single point on a slab in our DFT code, with a search for lower electronic states, 2 runs (98 to 101 atoms): 213 to 278 s each on 16 vCPUs (AMD EPYC, Intel Xeon).", "optB88-vdW single point on a slab in our DFT code, with a search for lower electronic states, 2 runs (98 to 101 atoms): 86 to 300 s each on 16 vCPUs (AMD EPYC, Intel Xeon).", "RPBE single point on a slab in our DFT code, with a search for lower electronic states, 2 runs (98 to 101 atoms): 49 to 53 s each on 16 vCPUs (AMD EPYC).", "rev-vdW-DF2 force constants of an adsorbate by finite differences in our DFT code (101 atoms): 381 s on 16 vCPUs (Intel Xeon)."]}